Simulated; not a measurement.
{"formula": "CaY2Mg2", "space_group": "Cmcm", "property": "magnetic moments under pressure", "method": {"name": "r²SCAN, from cells of slightly less and more volume with the shape and atoms relaxed, at 0 K", "program": "dft", "known_error": "In our tests of r²SCAN on three strongly magnetic metals, the net moment's fall with pressure was within 12% of the measured one in two of them, but three times too small in YFe₂, and in 29 crystals whose d ln m/d ln V was 1 or more, another meta-GGA found no magnetic order in half, and typically differed by a factor of two in the rest."}, "caution": "The crystal's structure or ground state is in some doubt; see the notes after the results.", "structure": {"cell": {"a": 3.769, "b": 28.656, "c": 5.586}, "sites": [["Ca", "4c", 0, 0.1498, 0.25], ["Y", "4c", 0, 0.7655, 0.25], ["Y", "4c", 0, 0.9554, 0.25], ["Mg", "4c", 0, 0.3602, 0.25], ["Mg", "4c", 0, 0.5498, 0.25]], "relaxed_in": "r²SCAN", "starting_structure": "a calculated one from the Alexandria database"}, "values": {"log_moment_slope_with_log_volume": 0.33, "hydrostatic_bulk_modulus_GPa": 35.5}, "ground_state": {"method": "r²SCAN", "program": "dft", "energy_above_hull_meV_per_atom": 44, "magnetic_order": "antiferromagnetic"}, "notes_on_the_results": {"notes": ["With 2% less and more volume (steps of 0.02 in ln V), and the shape and atoms relaxed, in the same magnetic order, the pressure changes by +0.73 and −0.69 GPa, which is a bulk modulus of 35.5 GPa. Each 1% of volume changes a by 0.30%, b by 0.34% and c by 0.36%.", "The integral of the spin density's size, which is 0.21 μB per atom, changes by −0.69% when squeezed and by +0.65% when stretched, so d ln m/d ln V is 0.33.", "The remaining notes are on the crystal's structure and ground state.", "DFT often gives a metal weak moments that the real one lacks, so this one's may not be real.", "In its magnetic order, a distortion strains the crystal by up to 0.2% and shifts atoms by up to 0.01 Å, which is averaged out in the structure that is given."]}, "run_times": {"this_property": ["r²SCAN relaxation in a fixed cell, 9 runs (20 atoms, 225 k-points, spin-polarised): from 66 s (1 step) to 3.0 min (4 steps) on 16 vCPUs (AMD EPYC), summing to 19 min."]}}